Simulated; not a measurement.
{"material": "amorphous La₀.₉Si₀.₁O₁.₅₅ on Si", "family": "amorphous insulators on silicon, germanium and other cubic channels", "design": {"channel": "Si", "host": "La", "guest": "Si", "share": 0.1, "nitrogen": 0}, "what": "band alignment of amorphous La₀.₉Si₀.₁O₁.₅₅ and Si(001), as the mean of 10 stacks", "method": "A stack is periodic, with two abrupt interfaces on Si(001), and has no native oxide, interlayer, hydrogen or fixed charge. The insulator has just enough extra anions to take the electrons of the faces' cut bonds. The insulator was melted and quenched between the faces by the learned potential PET-MAD, with every mass set to 25 u, under restraints that keep the channel whole, its back bonds free of anions, the anions apart and the film unpolarised. Then r²SCAN relaxed it for up to about eight steps at one k-point, with the channel's inner planes held, and lined up the two sides by the potentials at their atoms. The insulator's edges are medians over 6 cells of the glass alone, which PET-MAD quenched and r²SCAN relaxed. They are from PBE0 with 1/ε∞ of exact exchange, in one snapshot of PET-MAD's zero-point and 300 K vibrations. The channel's edges are HSE06's at r²SCAN's lattice, with the valence edge raised as spin–orbit coupling raises r²SCAN's. The code is our DFT code, but for the channel's lattice and spin–orbit shift and the glass's ε∞, which are VASP's. The optical permittivity is from r²SCAN in VASP.", "check_against_measurements": {"summary": "This method failed its check, against internal photoemission from one group on 12 channels and photoemission from seven groups on silicon. Between channels, a change in the insulator's conduction edge over the channel's valence edge was 0.68 eV off (root mean square), where 0.5 was allowed and predicting no change gives 0.70. A change of insulator was 0.69 eV off for electrons, against 0.64, and 0.87 for holes, against 0.92. Without silica, both were about twice as far off as predicting no change. Against internal photoemission, the conduction edges of insulators other than silica lay 0.5 eV too low on silicon, on average, and 0.5 eV too high on germanium. Barriers for holes were 0.7 eV too high on average, and Al₂O₃'s and HfO₂'s on silicon 0.9 to 2.3 eV too high. Nine of the alloy channels weren't compared, SiGe among them. The channel's gap, which the barrier for electrons subtracts, is unchecked, as are the density, the permittivity and the bonds.", "properties": {}}, "caveats": ["The potential feels no long-range field, and it sets where the ions near the interface end up, and so the interface's dipole. Melting eight pairs again in r²SCAN moved their mean barriers by up to 0.7 eV, and the standard errors leave that out.", "A stack has a gap if r²SCAN gives it over 0.3 eV at its one k-point. The others are averaged in, and the mean is unsound if they are the majority.", "By our own rule, a cell is partly crystallised if its cations' strongest Bragg peak is over half a perfect crystal's. Glassy ones have 0.15 to 0.4 of it, and some lie between.", "The hybrid's gaps of these glasses can miss those of real films by about 2 eV either way. Silica's is 9.9 eV against a measured 8.9 (Afanas'ev and Stesmans, 2000)."], "against_photoemission": "This very pair wasn't compared. In the check's AlLaO₃ on Si, the insulator's conduction edge over the channel's valence edge is within 0.1 eV of one group's measured value, and the barrier for holes is 0.36 eV above what follows from that group's gap of the insulator. In the check's LaLuO₃ on Si, the insulator's conduction edge over the channel's valence edge is 0.12 eV below one group's measured value, and the barrier for holes is 0.21 eV above what follows from that group's gap of the insulator. In the check's LaScO₃ on Si, the insulator's conduction edge over the channel's valence edge is 0.18 eV below one group's measured value, and the barrier for holes is within 0.1 eV of what follows from that group's gap of the insulator. This design may miss by another amount.", "percent_of_stacks_with_a_gap": 100.0, "channel_gap_ev": 1.117, "values": {"electron_barrier_ev": 1.986, "hole_barrier_ev": 2.338, "insulator_gap_ev": 5.441, "density_g_cm3": 5.859, "optical_permittivity": 4.003}, "standard_errors_of_sampling": {"electron_barrier_ev": 0.095, "hole_barrier_ev": 0.083, "insulator_gap_ev": 0.071, "density_g_cm3": 0.034, "optical_permittivity": 0.032}, "standard_deviation_between_stacks_ev": 0.242, "with_the_glass_edges_from": {"r2scan": {"electron_barrier_ev": 1.305, "hole_barrier_ev": 1.422}, "hse06": {"electron_barrier_ev": 1.645, "hole_barrier_ev": 2.08}, "dielectric_dependent_pbe0_at_rest": {"electron_barrier_ev": 1.997, "hole_barrier_ev": 2.47}}, "partly_crystallised_but_counted_with_the_rest": {"stacks": "1 of 10", "cells_of_the_glass": "0 of 6"}, "definitions": "The barrier for holes is the channel's valence edge less the insulator's, and that for electrons is the insulator's conduction edge less the channel's. By our own rule, the glass's valence edge passes over one filled level for every 20 anions, which in oxides usually puts it 0.2 to 0.7 eV under the highest, and with nitrogen can put it further. Its conduction edge passes over up to as many empty levels that are spread over fewer than ten atoms.", "run_times": ["r²SCAN and HSE06 on the channel's crystal in our DFT code (8 atoms): 26 s on 16 vCPUs (Intel Xeon).", "melt, quench and vibrations of the glass with PET-MAD, 6 runs (97 atoms): 786 to 857 s each on 4 vCPUs (Intel Xeon).", "r²SCAN relaxation of the glass in our DFT code, 6 runs (97 atoms): 129 to 767 s each on 16 vCPUs (AMD EPYC, Intel Xeon).", "levels of the glass in our DFT code, once with HSE06 and twice with dielectric-dependent PBE0, 6 runs (97 atoms): 252 to 488 s each on 16 vCPUs (AMD EPYC, Intel Xeon).", "melt and quench of the insulator on the channel with PET-MAD, 10 runs (206 atoms): 1,014 to 1,780 s each on 16 vCPUs (AMD EPYC).", "r²SCAN relaxation of the stack in our DFT code, 10 runs (206 atoms): 138 to 245 s each on 16 vCPUs (AMD EPYC, Intel Xeon)."]}